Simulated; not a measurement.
{"formula": "GaAlP2", "space_group": "I-42d", "property": "refractive index and optical absorption", "method": {"name": "r²SCAN by independent particles, moved to HSE06's gap, without excitons, local fields, phonons or spin–orbit coupling", "program": "dft", "known_error": "In our tests on 54 crystals with direct gaps over 1.2 eV, it missed the refractive index measured below the gap by 3% on average, while Abbe numbers were about a quarter too high, and absorption near the edge was often only half the measured."}, "notes": ["The onsets share the error of HSE06's gap. In our tests on 150 semiconductors to which it gave 1 to 4 eV, HSE06 missed the measured gap by 0.3 eV on average, and was up to about 1 eV too narrow in ionic ones.", "The remaining notes are on the crystal's structure and ground state.", "The gap in r²SCAN is typically 20 to 30% too narrow, by our tests."], "values": {"refractive_index_at_long_wavelengths": 2.84, "electronic_permittivity": 8.05, "refractive_index_at_589_nm": 3.06, "birefringence_at_long_wavelengths": 0.003, "birefringence_at_589_nm": 0.005, "abbe_number": null, "onset_of_direct_absorption_at_1_per_μm_eV": 3.37, "onset_above_band_gap_eV": 1.09, "onset_of_direct_absorption_at_10_per_μm_eV": 3.75, "direct_absorption_at_589_nm_per_μm": 0, "efficiency_of_an_ideal_solar_cell_0.5_μm_thick_by_direct_absorption_percent": 1.3}, "structure": {"cell": {"a": 5.465, "c": 10.935}, "sites": [["Ga", "4a", 0, 0, 0], ["Al", "4b", 0, 0, 0.5], ["P", "8d", 0.2496, 0.25, 0.125]], "relaxed_in": "r²SCAN", "starting_structure": "a calculated one from the Alexandria database"}, "ground_state": {"method": "r²SCAN", "program": "dft", "energy_above_hull_meV_per_atom": 4, "magnetic_order": "none"}, "notes_on_the_results": {"notes": ["Every transition is moved up by 0.37 eV, which makes the least direct gap 2.28 eV, as in HSE06. That is also its band gap.", "The transition across r²SCAN's least direct gap, at Γ, is forbidden or nearly so: its Kane energy 2|p|²/m is under 0.01 eV. The first transition at that point whose mean Kane energy is 1 eV or more lies 1.20 eV higher.", "Direct absorption that is under 1 per μm, but can still matter in a thick piece, begins at the least direct gap of 2.28 eV.", "The polarisations' onsets lie close together: their spread, from where one reaches 1 per μm to where all do, is 0.02 eV.", "Up to 9 eV, the mean ε₂, smoothed, has peaks of 31 at 5.0 eV and 15 at 6.4 eV.", "The mean index rises by 0.1858 from 656 to 486 nm, for an Abbe number of 11.1, which doesn't count, since the crystal absorbs at or near those wavelengths.", "Sunlight (AM1.5G) offers 9.3 mA/cm² above the band gap of 2.28 eV, of which a film 500 nm thick on a mirror, with no reflection at its front, absorbs 0.8. With only the radiative loss of a perfect absorber with that gap, a film's efficiency would be 1.3%."]}, "run_times": {"this_property": ["HSE06 single point with band energies (8 atoms, 75 k-points, bands at 3 k-points): 11 s on 16 vCPUs (AMD EPYC).", "r²SCAN single point with independent-particle optics, 2 runs (8 atoms, 5×5×5 k-mesh): 7 s (1 k-point for the optics, 14 empty bands) and 40 s (32 empty bands) on 4 vCPUs (AMD EPYC).", "Together these used 6.1 vCPU-minutes."]}}